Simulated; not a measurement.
{"formula": "BaAg3Se3", "space_group": "P6_3/m", "property": "relaxed structure and formation energy", "method": {"name": "r²SCAN+rVV10", "program": "dft"}, "notes": ["A learned potential took the relaxation's first steps, and DFT finished it. No distortion of lower symmetry was looked for, except any that an order of spins or orbitals brings, so the crystal may be unstable against one.", "The hull is built from a list of measured and predicted phases of these elements, in the same method. Most of those were relaxed by a learned potential and then loosely by DFT, which in a few left the potential's cell as it was.", "In our tests the cohesive energies of 22 transition metals missed by 0.4 eV per atom on average, and a compound carries its elements' errors in proportion.", "The states at the Fermi level are averaged over about 0.1 eV.", "The formation energy is relative to fcc Ag, bcc Ba and trigonal Se.", "Our list of phases has no other structure of this formula, so none was compared."], "structure": {"cell": {"a": 10.174, "c": 4.504}, "sites": [["Ag", "6h", 0.3762, 0.0448, 0.25], ["Ba", "2c", "1/3", "2/3", 0.25], ["Se", "6h", 0.4144, 0.3147, 0.25]], "relaxed_in": "r²SCAN+rVV10", "before_relaxation": {"source": "a calculated one from the Alexandria database", "space_group": "P6_3/m", "cell": {"a": 10.426, "c": 4.518}, "sites": [["Ag", "6h", 0.3787, 0.0459, 0.25], ["Ba", "2c", "1/3", "2/3", 0.25], ["Se", "6h", 0.4161, 0.3133, 0.25]]}}, "values": {"formation_energy_eV_per_atom": -0.655, "energy_above_hull_meV_per_atom": 128, "cohesive_energy_eV_per_atom": 3.49, "band_gap_eV": 0.0, "states_at_fermi_level_per_eV_per_atom": 0.6, "unenhanced_sommerfeld_coefficient_mJ_per_K2_per_mol_of_atoms": 1.42, "density_g_per_cm3": 5.74, "volume_Å3_per_atom": 28.84, "magnetic_order": "none", "dimensions_of_bonding": 3, "is_polar": false, "nearest_neighbours_Å": {"Ag–Se": 2.57, "Ba–Se": 3.35}, "neighbours": {"Ag": "4 Se (1 at 2.57, 2 at 2.59 and 1 at 2.91 Å) [AgSe₄, with angles of 92, 103, 118 and 121°]", "Ba": "6 Se at 3.35 Å [BaSe₆ trigonal prism; 3 more Se at 4.06 Å]", "Se": "4 Ag (1 at 2.57, 2 at 2.59 and 1 at 2.91 Å) and 2 Ba at 3.35 Å"}, "shortest_distances_of_other_pairs_Å": {"Ag–Ba": 3.65, "Ag–Ag": 3.81}, "lowest_mixture_of_other_formulas": [{"formula": "Ba2Ag8Se7", "space_group": "Pmn2_1", "share_of_atoms": 0.729, "formation_energy_eV_per_atom": -0.668, "structure_is_by_analogy": true}, {"formula": "BaAg2Se2", "space_group": "Pnma", "share_of_atoms": 0.214, "formation_energy_eV_per_atom": -1.047, "structure_is_by_analogy": true}, {"formula": "BaSe3", "space_group": "P-42_1m", "share_of_atoms": 0.057, "formation_energy_eV_per_atom": -1.266, "structure_is_from": "the Materials Project"}], "energy_above_that_mixture_meV_per_atom": 128}, "notes_on_the_results": {"notes": ["Through its 4 Se, Ag shares edges with 2 Ag and 3 Ba, and corners with 8 Ag (Ag–Se–Ag 111 to 137°) and 2 Ba. Through its 6 Se, Ba shares faces with 2 Ba, edges with 9 Ag, and corners with 6 Ag.", "No lower state came from starting with parallel or opposed spins."], "on_the_method": {"known_error": "On compounds with a large volume per atom in our tests, it missed measured formation enthalpies by 0.06 eV per atom and volumes by 1.7% on average. Its competing phases and elements may have used any of our builds. Put on one zero, their energies agreed within 0.13 meV per atom in nine of ten, but about one magnetic run in fifty ended in another state."}}, "run_times": {"relaxation_and_ground_state": ["The learned potential PET-MAD, first guess at the structure, which DFT may not use (14 atoms): 12 s on 4 vCPUs (AMD EPYC).", "r²SCAN+rVV10 single point, 2 runs (14 atoms): 36 s (128 k-points, light settings) and 41 s (45 k-points, spin-polarised) on 4 vCPUs (Intel Xeon).", "r²SCAN+rVV10 single point, 9 runs: from 6 s to 53 s (both of those: 14 atoms, 128 k-points, spin-polarised, light settings) on 16 vCPUs, summing to 3.4 min.", "r²SCAN+rVV10 relaxation (14 atoms, 144 k-points, 8 steps): 19 s on 16 vCPUs (Intel Xeon).", "r²SCAN+rVV10 single point with band energies (14 atoms, 144 k-points, bands at 104 k-points): 11 s on 16 vCPUs (AMD EPYC).", "Together these used 68 vCPU-minutes."]}}